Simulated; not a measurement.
{"formula": "Sr6Sn2O", "space_group": "P2_1/c", "property": "band gap", "method": {"name": "HSE06, without phonons or spin–orbit coupling, but for the values that name the coupling", "program": "dft"}, "notes": ["The change that spin–orbit coupling makes to the gap is from HSE06 made self-consistent with it.", "Coordinates of k are in the reciprocal axes of the conventional cell."], "structure": {"cell": {"a": 7.499, "b": 7.459, "c": 12.954, "beta": 125.36}, "sites": [["Sr", "4e", 0.1986, 0.2381, 0.4749], ["Sr", "4e", 0.2357, 0.7244, 0.4743], ["Sr", "4e", 0.2921, 0.0028, 0.2428], ["Sn", "4e", 0.2473, 0.0127, 0.7498], ["O", "2a", 0, 0, 0]], "relaxed_in": "r²SCAN", "starting_structure": "a calculated one from the Alexandria database"}, "values": {"band_gap_eV": 0.47, "gap_type": "indirect", "valence_top_at": "zone-boundary point k = (0.5, 0, 0)", "conduction_bottom_at": "Γ", "least_direct_gap_eV": 0.7, "least_direct_gap_at": "Γ", "band_gap_with_spin_orbit_eV": 0.47, "least_direct_gap_with_spin_orbit_eV": 0.61}, "ground_state": {"method": "r²SCAN", "program": "dft", "energy_above_hull_meV_per_atom": 69, "band_gap_eV": 0.28, "band_gap_with_spin_orbit_eV": 0.28, "magnetic_order": "none"}, "notes_on_the_results": {"on_the_method": {"known_error": "In our tests on 27 semiconductors to which it gave under 1 eV, HSE06 missed the measured gap by 0.2 eV on average."}}, "run_times": {"this_property": ["HSE06 single point with band energies, 2 runs (18 atoms, 24 k-points): 42 s (bands at 4 k-points) and 48 s (bands at 6 k-points) on 32 vCPUs (AMD EPYC).", "HSE06 single point with band energies (18 atoms, 8 k-points, bands at 1 k-point): 28 s on 16 vCPUs (AMD EPYC).", "HSE06+SOC single point with band energies (18 atoms, 8 k-points, bands at 1 k-point): 2.1 min on 32 vCPUs (AMD EPYC).", "Together these used 2.0 vCPU-hours."]}}